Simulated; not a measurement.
{"formula": "K3Co2F7", "space_group": "C2", "property": "Bader charges", "method": {"name": "r²SCAN+U (U = 2.3 eV on Co), with Bader's analysis of the density", "program": "our DFT code", "known_error": "In our tests on over 100 crystals, our DFT code's and VASP's mean charges of an element differed by 0.01 e in the median, and by about 0.3 e at most, in perchlorates, where our DFT code's match a calculation with all the electrons."}, "notes": ["A Bader charge is not an oxidation state: in a salt it's usually smaller, and in an alloy it also counts how the atoms share the space.", "Our own script averages the atoms' charges, and gives any maximum of the density on a bond between two like atoms of a non-metal or metalloid to those atoms.", "The remaining notes are on the crystal's structure and ground state.", "In our tests on five chlorides and bromides, the gap in r²SCAN with a U was up to 1.5 eV too narrow. We have tested no fluoride, whose gap may be several eV too narrow.", "r²SCAN+U can choose the wrong magnetic order, or give one to a crystal that really has none.", "With a U, an order of the d orbitals can distort a crystal far more than it really does."], "structure": {"cell": {"a": 21.519, "b": 4.065, "c": 4.065, "beta": 100.87}, "sites": [["K", "2a", 0, 0, 0], ["K", "4c", 0.1844, 0.0068, 0.1819], ["Co", "4c", 0.0967, 0.5039, 0.5972], ["F", "2b", 0, 0.5075, 0.5], ["F", "4c", 0.0951, 0.0037, 0.5958], ["F", "4c", 0.0951, 0.5034, 0.096], ["F", "4c", 0.1923, 0.5004, 0.6957]], "relaxed_in": "r²SCAN+U (U = 2.3 eV on Co)", "starting_structure": "a calculated one from the Materials Project"}, "values": {"mean_charges_e": {"K": 0.89, "Co": 1.53, "F": -0.82}, "mean_basin_volumes_Å3": {"K": 18.6, "Co": 8.8, "F": 14.3}}, "ground_state": {"method": "r²SCAN+U", "program": "our DFT code", "energy_above_hull_meV_per_atom": 0, "magnetic_order": "antiferromagnetic"}, "notes_on_the_results": {"notes": ["The remaining notes are on the crystal's structure and ground state.", "The crystal's structure is within 0.1 Å of space group I4/mmm.", "The crystal's relaxation began in space group I4/mmm with 12 atoms in the primitive cell, and didn't keep that symmetry."]}, "run_times": {"this_property": ["Our DFT code, r²SCAN+U single point with Bader charges (24 atoms, 120 k-points, spin-polarised): 2.6 min on 16 vCPUs (AMD EPYC)."]}}